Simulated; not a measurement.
{"formula": "Mo3FeB3", "space_group": "Cmcm", "property": "magnetic ground state among collinear orders", "method": {"name": "r²SCAN", "program": "dft", "known_error": "On metals of V to Ni other than oxides and halides in our tests, it told rightly whether a magnet has a net moment or is an antiferromagnet in 82 of 96, made strong magnets' net moments 14% too large on average, and gave moments to 13 of 22 that have no magnetic order. Its competing phases and elements may have used any of our builds. Put on one zero, their energies agreed within 0.13 meV per atom in nine of ten, but about one magnetic run in fifty ended in another state."}, "notes": ["The moments are spins alone, and a site's is that within a sphere whose radius is about 0.4 of its atom's shortest bond.", "A label such as Mo1 counts that element's sites, in the structure's order.", "Moments that are too large can reverse the polarisation's sign, as they do in iron.", "r²SCAN puts the magnetic metals Cr, Fe and Co too low in energy beside many of their compounds, so one that has been made can seem unstable, most of all where that element is among its competing phases.", "In our tests r²SCAN made most magnetic metals' net moments too large, a few by over half. A weak moment can be several times too large, and even a large one may not be real."], "caution": "Some of these results are doubtful; see the notes after them.", "values": {"magnetic_order": "ferromagnetic", "kind_of_order_is_decided_in_this_method": true, "net_moment_μB_per_formula_unit": 1.66, "magnetisation_T": 0.27, "site_moments_μB": {"Mo1": -0.1, "Fe": 1.74}, "spin_polarisation_at_fermi_level_percent": -15, "list_of_orders": [{"order": "parallel spins", "energy_meV_per_magnetic_atom": 0}, {"order": "spins opposed in none of the Fe–Fe pairs at 3.13 Å, none at 4.53 Å and half at 5.44 Å", "energy_meV_per_magnetic_atom": 13.6}, {"order": "spins opposed in none of the Fe–Fe pairs at 3.13 Å, none at 4.53 Å and all at 5.44 Å", "energy_meV_per_magnetic_atom": 29}, {"order": "spins opposed in none of the Fe–Fe pairs at 3.13 Å, all at 4.53 Å and none at 5.44 Å", "energy_meV_per_magnetic_atom": 29}, {"order": "spins opposed in all of the Fe–Fe pairs at 3.13 Å, half at 4.53 Å and none at 5.44 Å", "energy_meV_per_magnetic_atom": 103}]}, "structure": {"cell": {"a": 3.13, "b": 8.494, "c": 10.877}, "sites": [["Mo", "4c", 0, 0.003, 0.25], ["Mo", "8f", 0, 0.2915, 0.1083], ["Fe", "4a", 0, 0, 0], ["B", "4c", 0, 0.7099, 0.25], ["B", "8f", 0, 0.4083, 0.6064]], "relaxed_in": "r²SCAN", "starting_structure": "a calculated one, made by putting other elements into a structure from the Materials Project or the Crystallography Open Database and relaxing it with the learned potential PET-OMat"}, "ground_state": {"method": "r²SCAN", "program": "dft", "energy_above_hull_meV_per_atom": 29}, "notes_on_the_results": {"notes": ["By their coarse meshes of k-points, the list's energies can be several meV off.", "The polarisation is averaged over about 0.1 eV, and is negative since it favours the minority spin.", "This is the lowest state found from 16 collinear starts. The list's distances and energies, per Fe, are from rougher runs with fewer k-points, on the structure relaxed from parallel spins. With the two compared states relaxed and with the full k-points, the best other state of short period (spins opposed in none of the pairs at 3.13 Å, all at 4.53 Å and none at 5.44 Å) lies 27 meV per Fe higher. An order that turns over less often, as with two layers up and two down, or unevenly, as with one spin in four, lies closer to parallel spins, at +12.5 meV per Fe with the full k-points, but isn't counted as the best other state. The list leaves out further states, from +36 up."]}}